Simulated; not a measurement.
{"material": "amorphous SiO₂/largely crystalline HfO₂ with an oxide layer of 75% La and 25% Nb", "family": "dipole layers between amorphous silica and largely crystalline hafnia", "design": {"dopant": "Nb", "codopant": "La", "share": 75}, "added_cations_1e14_per_cm2": {"La": 5.44, "Nb": 1.81}, "method": "Learned potentials made this structure. NEP89 quenched the two films, and PET-MAD relaxed them, and then, with every mass set to 25 u, melted the middle of the stack at 5000 K, held it at 3200 K for 4.5 ps, cooled it to 1400 K in 9 ps and then to 100 K, and relaxed it. r²SCAN at 500 eV (PAW, Γ point, dipole correction) then relaxed it for up to 12 steps, towards 0.12 eV/Å. Atoms tagged 0 stayed where the potentials put them, and those tagged 2 moved as one body. The undoped stacks' and crystalline oxides' values were calculated beforehand in the DFT code, with the same PAW files. A threshold shift is the vacuum step of a blank, which is the same stack with a layer of HfO₂, less this stack's.", "check_against_measurements": "This method missed its check: for six elements, differences between mean shifts were 0.32 V off, where 0.25 was allowed and predicting no change gives 0.44. That supports a large change's direction, and not its size. The other quantities are unchecked. No measured shift was compared for Nb.", "limits": "There is no silicon channel, gate metal or fixed charge, and the layer was put at the interface by hand. The potentials have no explicit long-range electrostatics. PET-MAD's energies favour large dipoles more than r²SCAN's do, so it probably exaggerates differences between layers. The slab's free faces can set its gap. The melt's height is fixed by an assumed volume for each oxide, which the added thickness mostly repeats.", "note": "This is one small glass. Its step scatters from glass to glass by 0.6 to 1.2 V, depending on the layer, so only the mean of many is a prediction. A state's shares are as the DFT code divides it among the atoms, and another division would give other shares.", "zero_of_the_shifts": "The blank only adds HfO₂ to HfO₂, which should shift nothing, yet its vacuum step lies 0.26 ± 0.05 V from that of the stack with no layer, for an unknown cause. So the zero of these shifts is unsure by about that much, and those from the blank were mostly more negative than the measured ones.", "threshold_shift_of_all_cells_V": {"mean": -0.548, "standard_error": 0.065, "cells": 128, "mean_from_the_stack_with_no_layer": -0.283}, "r2SCAN": {"vacuum_step_hafnia_less_silica_eV": -0.747, "slab_gap_eV": 4.085, "highest_filled_state_shares": {"O": 0.95, "Si": 0.0, "Hf": 0.03, "Nb": 0.01, "La": 0.01}, "lowest_empty_state_shares": {"O": 0.34, "Si": 0.0, "Hf": 0.08, "Nb": 0.46, "La": 0.11}, "threshold_shift_V": -0.667, "largest_force_left_eV_per_angstrom": 0.109, "dopants": {"La": {"effective_coordination_number": 5.49, "oxygen_bond_angstrom": 2.437, "share_of_its_oxygens_on_Si": 0.39, "share_of_its_oxygens_on_Hf": 0.5}, "Nb": {"effective_coordination_number": 4.81, "oxygen_bond_angstrom": 1.927, "share_of_its_oxygens_on_Si": 0.09, "share_of_its_oxygens_on_Hf": 0.55}}, "Si_O_Si_bridges": 42, "oxygens_on_one_Si": 12, "O_O_bonds": 0}, "structure_from_the_learned_potentials": {"cell_angstrom": [10.5, 10.5, 29.0], "elements": "O O O O O Si Si O Si Si Si O Si Si O O O Si O Si Si O O Si Si Si O O O O O Si O O O O O O O O Si O O O Si O O O O O O O O Si O O O Si Si O Si Si Si O Si O Si O O O O O Hf O O O Hf O Hf O O O O O O O Hf O O O Hf Hf O O O O Hf O O O O O O Hf Hf O Hf O Hf O O Hf O O Hf Hf O O Hf O Hf O Hf O Hf O Hf O O Hf O Hf O O Hf O O O O O O O Hf Hf O O Nb O La O La O O O La La O O O Nb La O La O O O", "tags": "1010110000001111001011010011000100110011101000010101110010110100101101102112222212121122122122212121111111122221112221122112111222121212212112111111111111111111111111", "positions_angstrom": [[9.756, 7.318, 9.915], [6.463, 9.793, 5.112], [7.737, 7.176, 11.368], [7.145, 3.904, 5.493], [2.401, 5.675, 9.979], [9.266, 0.864, 8.815], [5.062, 9.721, 5.95], [4.737, 3.018, 6.036], [2.286, 0.317, 6.03], [1.471, 7.931, 7.299], [6.609, 5.971, 8.385], [3.157, 4.156, 7.766], [2.98, 5.938, 11.516], [9.068, 6.287, 10.982], [1.332, 8.292, 8.875], [4.303, 5.081, 15.544], [5.326, 6.929, 8.011], [5.747, 4.28, 6.228], [3.008, 7.551, 11.915], [3.699, 2.698, 7.226], [0.189, 8.624, 9.95], [5.305, 3.328, 10.526], [3.79, 0.089, 5.394], [4.995, 6.55, 15.463], [8.681, 3.822, 6.061], [6.807, 9.943, 8.379], [9.914, 10.088, 9.613], [6.634, 3.556, 15.845], [4.597, 8.189, 5.84], [6.177, 4.528, 7.779], [0.676, 4.201, 8.405], [4.104, 2.387, 10.008], [8.748, 3.639, 7.681], [8.982, 10.395, 5.173], [9.742, 6.089, 12.426], [6.548, 5.628, 9.943], [1.889, 9.407, 6.741], [8.011, 6.479, 7.664], [9.709, 2.241, 9.634], [7.642, 0.778, 8.833], [2.176, 4.356, 9.05], [4.516, 2.015, 8.445], [6.891, 4.503, 12.333], [9.978, 0.842, 7.389], [9.97, 1.032, 5.773], [5.452, 10.163, 7.489], [8.366, 7.775, 5.35], [2.603, 3.097, 9.996], [2.732, 6.909, 7.046], [0.66, 8.925, 11.45], [0.962, 0.732, 5.166], [4.263, 7.329, 14.192], [3.821, 1.261, 11.133], [4.17, 8.24, 12.871], [9.45, 2.54, 5.414], [2.49, 1.681, 6.903], [4.526, 5.504, 11.612], [7.912, 9.303, 5.691], [6.907, 8.539, 11.198], [6.594, 8.978, 9.655], [9.066, 6.73, 6.405], [5.869, 4.724, 11.138], [4.341, 6.862, 6.701], [4.889, 5.607, 5.796], [7.406, 0.131, 13.179], [9.337, 5.275, 5.723], [9.688, 3.804, 8.995], [7.801, 9.736, 11.837], [0.046, 7.358, 6.735], [2.045, 5.311, 12.644], [9.163, 4.848, 10.122], [7.828, 9.237, 7.325], [9.905, 9.427, 22.348], [2.049, 8.94, 19.768], [4.477, 4.155, 18.347], [0.518, 0.678, 22.068], [7.236, 7.677, 23.439], [6.085, 2.427, 23.878], [4.646, 2.425, 22.359], [3.277, 9.419, 23.821], [9.663, 9.248, 20.214], [0.833, 5.928, 23.884], [0.896, 4.219, 18.726], [6.086, 5.931, 23.878], [6.542, 8.796, 18.914], [5.299, 2.296, 20.205], [7.237, 4.178, 23.444], [3.276, 5.922, 23.832], [0.101, 9.975, 13.998], [0.518, 4.176, 22.072], [9.902, 2.428, 22.351], [0.612, 7.65, 19.435], [3.24, 0.676, 21.873], [5.766, 4.175, 22.062], [3.277, 2.418, 23.837], [5.51, 8.404, 11.986], [9.904, 5.928, 22.347], [4.561, 5.674, 20.281], [0.833, 2.425, 23.888], [2.438, 2.415, 19.628], [3.798, 0.376, 18.272], [4.894, 7.48, 16.8], [2.116, 6.301, 19.661], [4.279, 1.046, 13.053], [1.219, 2.345, 17.878], [7.496, 3.488, 18.643], [4.658, 3.219, 16.39], [5.767, 7.674, 22.053], [4.648, 5.924, 22.358], [3.243, 7.663, 21.872], [8.524, 2.431, 23.816], [7.957, 7.678, 19.75], [4.548, 9.737, 20.296], [0.804, 0.559, 18.87], [1.985, 7.673, 23.458], [1.984, 4.172, 23.464], [8.493, 4.177, 21.859], [5.789, 1.63, 17.253], [9.357, 4.284, 19.185], [8.493, 0.682, 21.859], [7.234, 0.678, 23.442], [9.141, 2.828, 15.329], [2.654, 0.332, 19.844], [8.524, 9.428, 23.809], [2.797, 4.441, 19.688], [3.984, 2.375, 14.493], [5.98, 4.226, 19.715], [3.241, 4.165, 21.88], [0.834, 9.425, 23.885], [4.65, 9.424, 22.35], [8.689, 1.106, 13.284], [1.986, 0.673, 23.46], [9.124, 7.722, 18.134], [0.521, 7.678, 22.064], [7.818, 2.232, 16.934], [6.086, 9.427, 23.872], [8.525, 5.931, 23.811], [9.76, 2.562, 20.348], [8.495, 7.675, 21.856], [7.223, 5.861, 19.667], [9.85, 6.104, 20.184], [5.764, 0.677, 22.057], [9.429, 0.764, 19.584], [5.662, 0.593, 19.071], [9.658, 2.387, 17.955], [8.612, 0.416, 16.167], [10.226, 6.55, 16.599], [0.955, 1.253, 16.15], [7.327, 8.631, 16.308], [6.602, 6.511, 15.154], [0.65, 7.602, 13.469], [2.612, 3.22, 16.71], [6.155, 1.088, 12.808], [1.113, 7.445, 17.496], [0.07, 0.704, 11.95], [1.929, 3.83, 14.474], [9.239, 5.124, 17.28], [3.62, 9.703, 13.312], [6.954, 9.672, 14.372], [10.033, 1.051, 15.024], [7.934, 4.749, 14.313], [0.721, 2.111, 13.528], [4.087, 7.734, 19.04], [7.69, 0.722, 18.698], [0.74, 5.781, 15.211], [9.289, 7.544, 15.333]]}, "structure_after_r2SCAN": {"cell_angstrom": [10.5, 10.5, 29.0], "elements": "O O O O O Si Si O Si Si Si O Si Si O O O Si O Si Si O O Si Si Si O O O O O Si O O O O O O O O Si O O O Si O O O O O O O O Si O O O Si Si O Si Si Si O Si O Si O O O O O Hf O O O Hf O Hf O O O O O O O Hf O O O Hf Hf O O O O Hf O O O O O O Hf Hf O Hf O Hf O O Hf O O Hf Hf O O Hf O Hf O Hf O Hf O Hf O O Hf O Hf O O Hf O O O O O O O Hf Hf O O Nb O La O La O O O La La O O O Nb La O La O O O", "tags": "1010110000001111001011010011000100110011101000010101110010110100101101102112222212121122122122212121111111122221112221122112111222121212212112111111111111111111111111", "positions_angstrom": [[9.796, 7.338, 9.874], [6.463, 9.793, 5.112], [7.788, 7.121, 11.321], [7.145, 3.904, 5.493], [2.504, 5.688, 9.94], [9.28, 0.857, 8.83], [5.062, 9.721, 5.95], [4.737, 3.018, 6.036], [2.286, 0.317, 6.03], [1.471, 7.931, 7.299], [6.609, 5.971, 8.385], [3.157, 4.156, 7.766], [3.116, 6.025, 11.457], [9.145, 6.29, 10.943], [1.376, 8.293, 8.863], [4.767, 5.168, 15.366], [5.326, 6.929, 8.011], [5.747, 4.28, 6.228], [3.215, 7.651, 11.815], [3.699, 2.698, 7.226], [0.226, 8.64, 9.926], [5.315, 3.332, 10.52], [3.79, 0.089, 5.394], [5.395, 6.662, 15.272], [8.681, 3.822, 6.061], [6.807, 9.943, 8.379], [9.984, 10.099, 9.589], [7.125, 3.758, 15.784], [4.597, 8.189, 5.84], [6.177, 4.528, 7.779], [0.676, 4.201, 8.405], [4.118, 2.394, 10.008], [8.748, 3.639, 7.681], [8.982, 10.395, 5.173], [9.865, 6.114, 12.361], [6.584, 5.607, 9.923], [1.889, 9.407, 6.741], [8.011, 6.479, 7.664], [9.751, 2.238, 9.617], [7.655, 0.774, 8.832], [2.184, 4.363, 9.05], [4.516, 2.015, 8.445], [7.002, 4.45, 12.273], [9.978, 0.842, 7.389], [9.97, 1.032, 5.773], [5.452, 10.163, 7.489], [8.366, 7.775, 5.35], [2.594, 3.079, 9.991], [2.732, 6.909, 7.046], [0.803, 8.933, 11.378], [0.962, 0.732, 5.166], [4.476, 7.392, 14.102], [3.864, 1.273, 11.151], [4.354, 8.329, 12.811], [9.45, 2.54, 5.414], [2.49, 1.681, 6.903], [4.629, 5.518, 11.617], [7.912, 9.303, 5.691], [7.07, 8.543, 11.154], [6.644, 8.948, 9.627], [9.066, 6.73, 6.405], [5.946, 4.707, 11.13], [4.341, 6.862, 6.701], [4.889, 5.607, 5.796], [7.809, 0.21, 12.97], [9.337, 5.275, 5.723], [9.696, 3.792, 8.989], [8.072, 9.676, 11.707], [0.046, 7.358, 6.735], [2.159, 5.455, 12.586], [9.195, 4.847, 10.105], [7.828, 9.237, 7.325], [10.566, 9.576, 22.156], [2.655, 9.092, 19.584], [5.064, 4.289, 18.178], [1.179, 0.826, 21.876], [7.897, 7.826, 23.246], [6.746, 2.576, 23.686], [5.307, 2.574, 22.166], [3.938, 9.568, 23.628], [10.278, 9.373, 20.017], [1.494, 6.076, 23.692], [1.426, 4.362, 18.6], [6.747, 6.079, 23.686], [7.107, 8.731, 18.69], [5.852, 2.459, 20.03], [7.898, 4.327, 23.252], [3.937, 6.071, 23.64], [0.634, 10.111, 13.865], [1.179, 4.324, 21.879], [10.563, 2.576, 22.158], [1.237, 7.78, 19.262], [3.901, 0.824, 21.681], [6.426, 4.324, 21.87], [3.938, 2.567, 23.645], [5.705, 8.507, 11.977], [10.565, 6.076, 22.154], [5.221, 5.85, 20.091], [1.494, 2.574, 23.696], [2.988, 2.563, 19.483], [4.339, 0.543, 18.091], [5.372, 7.598, 16.606], [2.74, 6.436, 19.493], [4.682, 1.083, 12.987], [1.721, 2.504, 17.738], [8.045, 3.532, 18.518], [5.17, 3.335, 16.241], [6.428, 7.822, 21.86], [5.309, 6.072, 22.165], [3.904, 7.812, 21.68], [9.185, 2.58, 23.624], [8.572, 7.76, 19.582], [5.189, 9.91, 20.097], [1.376, 0.696, 18.676], [2.646, 7.822, 23.265], [2.644, 4.321, 23.272], [9.154, 4.326, 21.667], [6.338, 1.735, 17.054], [9.87, 4.419, 19.09], [9.154, 0.83, 21.666], [7.895, 0.827, 23.249], [9.519, 2.93, 15.081], [3.227, 0.49, 19.671], [9.185, 9.577, 23.616], [3.38, 4.567, 19.492], [4.445, 2.446, 14.38], [6.568, 4.368, 19.539], [3.902, 4.314, 21.688], [1.495, 9.574, 23.693], [5.311, 9.572, 22.158], [9.155, 1.106, 13.006], [2.646, 0.822, 23.267], [9.678, 7.834, 17.953], [1.182, 7.827, 21.871], [8.351, 2.374, 16.751], [6.746, 9.576, 23.679], [9.186, 6.08, 23.618], [10.379, 2.671, 20.162], [9.156, 7.824, 21.664], [7.972, 5.875, 19.512], [10.483, 6.259, 20.017], [6.424, 0.826, 21.864], [9.989, 0.881, 19.391], [6.214, 0.794, 18.894], [10.171, 2.501, 17.782], [9.16, 0.527, 16.013], [10.694, 6.644, 16.504], [1.425, 1.624, 15.888], [7.776, 8.726, 16.138], [6.975, 6.679, 14.863], [0.898, 7.622, 13.376], [3.153, 3.398, 16.641], [6.53, 1.129, 12.532], [1.653, 7.515, 17.331], [0.69, 0.817, 11.739], [2.355, 3.891, 14.414], [9.731, 5.213, 17.182], [3.861, 9.804, 13.271], [7.349, 9.886, 14.264], [10.5, 1.168, 14.803], [8.291, 4.848, 14.101], [1.148, 2.252, 13.299], [4.685, 7.892, 18.857], [8.224, 0.77, 18.557], [1.169, 5.836, 15.115], [9.734, 7.616, 15.201]]}, "run_times": ["melt and quench of 2 cells with the learned potential PET-MAD, 64 runs (166 atoms): 2,450 to 6,468 s each on 4 vCPUs (AMD EPYC, Intel Xeon).", "r²SCAN relaxation, 128 runs (166 atoms): 124 to 1,191 s each on 16 vCPUs (AMD EPYC, Intel Xeon).", "HSE06 single point, 4 runs (166 atoms): 526 to 824 s each on 16 vCPUs (AMD EPYC, Intel Xeon)."]}